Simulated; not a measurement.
{"material": "amorphous SiO₂/largely crystalline HfO₂ with an oxide layer of 75% Sr and 25% Ge", "family": "dipole layers between amorphous silica and largely crystalline hafnia", "design": {"dopant": "Ge", "codopant": "Sr", "share": 75}, "added_cations_1e14_per_cm2": {"Ge": 1.81, "Sr": 5.44}, "method": "Learned potentials made this structure. NEP89 quenched the two films, and PET-MAD relaxed them, and then, with every mass set to 25 u, melted the middle of the stack at 5000 K, held it at 3200 K for 4.5 ps, cooled it to 1400 K in 9 ps and then to 100 K, and relaxed it. r²SCAN at 500 eV (PAW, Γ point, dipole correction) then relaxed it for up to 12 steps, towards 0.12 eV/Å. Atoms tagged 0 stayed where the potentials put them, and those tagged 2 moved as one body. The undoped stacks' and crystalline oxides' values were calculated beforehand in the DFT code, with the same PAW files. A threshold shift is the vacuum step of a blank, which is the same stack with a layer of HfO₂, less this stack's.", "check_against_measurements": "This method missed its check: for six elements, differences between mean shifts were 0.32 V off, where 0.25 was allowed and predicting no change gives 0.44. That supports a large change's direction, and not its size. The other quantities are unchecked. No measured shift was compared for Ge. Measured with Sr alone, in other stacks: the most negative of five caps of unknown dose (Kirsch et al., Applied Physics Letters, 2008), whose shifts were 0.25 to 0.6 V in size (Sivasubramani et al., VLSI Symposium 2007).", "limits": "There is no silicon channel, gate metal or fixed charge, and the layer was put at the interface by hand. The potentials have no explicit long-range electrostatics. PET-MAD's energies favour large dipoles more than r²SCAN's do, so it probably exaggerates differences between layers. The slab's free faces can set its gap. The melt's height is fixed by an assumed volume for each oxide, which the added thickness mostly repeats.", "note": "This is one small glass. Its step scatters from glass to glass by 0.6 to 1.2 V, depending on the layer, so only the mean of many is a prediction. A state's shares are as the DFT code divides it among the atoms, and another division would give other shares.", "zero_of_the_shifts": "The blank only adds HfO₂ to HfO₂, which should shift nothing, yet its vacuum step lies 0.26 ± 0.05 V from that of the stack with no layer, for an unknown cause. So the zero of these shifts is unsure by about that much, and those from the blank were mostly more negative than the measured ones.", "threshold_shift_of_all_cells_V": {"mean": -0.923, "standard_error": 0.083, "cells": 128, "mean_from_the_stack_with_no_layer": -0.659}, "r2SCAN": {"vacuum_step_hafnia_less_silica_eV": -0.847, "slab_gap_eV": 4.146, "highest_filled_state_shares": {"O": 0.95, "Si": 0.0, "Hf": 0.04, "Sr": 0.01, "Ge": 0.0}, "lowest_empty_state_shares": {"O": 0.57, "Si": 0.05, "Hf": 0.16, "Sr": 0.09, "Ge": 0.12}, "threshold_shift_V": -0.746, "largest_force_left_eV_per_angstrom": 0.075, "dopants": {"Ge": {"effective_coordination_number": 3.98, "oxygen_bond_angstrom": 1.759, "share_of_its_oxygens_on_Si": 0.25, "share_of_its_oxygens_on_Hf": 0.62}, "Sr": {"effective_coordination_number": 5.04, "oxygen_bond_angstrom": 2.497, "share_of_its_oxygens_on_Si": 0.46, "share_of_its_oxygens_on_Hf": 0.58}}, "Si_O_Si_bridges": 43, "oxygens_on_one_Si": 10, "O_O_bonds": 0}, "structure_from_the_learned_potentials": {"cell_angstrom": [10.5, 10.5, 29.0], "elements": "O O O Si O O Si O O Si Si Si O O Si Si O Si O Si O Si Si Si O O Si O Si O O O Si Si O O Si O O Si O O Si O O O O O O O O O O Si O Si Si O O Si O O O O O O O O Si O O O O O O O Hf Hf Hf Hf Hf Hf O Hf O Hf O O O O Hf O Hf O O O Hf O O Hf O O O O O O Hf Hf O O O O Hf Hf O O O O O O O O O O Hf O O O O O Hf Hf Hf Hf O Hf O Hf O O O O O Hf Sr O Sr O O O Sr O O Ge O O O Ge Sr Sr Sr O", "tags": "100100001000001110111101111100100010100001000010111100110001100001110101211222212111111212221122221122111111212121212111212221212211222212121221111111111111111111", "positions_angstrom": [[9.743, 9.659, 10.933], [1.394, 6.51, 7.425], [8.62, 4.161, 5.167], [0.825, 6.127, 10.853], [8.257, 10.079, 8.707], [5.277, 7.773, 5.639], [3.845, 8.242, 6.207], [9.301, 0.424, 6.606], [4.914, 8.492, 10.036], [4.896, 7.31, 8.918], [1.675, 0.043, 8.793], [8.517, 4.153, 8.295], [9.757, 8.275, 7.339], [2.667, 0.768, 7.756], [8.195, 9.752, 10.35], [7.237, 2.116, 10.858], [4.349, 4.069, 17.99], [6.628, 7.547, 6.493], [4.551, 5.879, 9.546], [0.632, 10.164, 11.609], [4.188, 2.283, 10.07], [7.478, 6.689, 17.146], [4.367, 3.67, 6.21], [5.695, 8.351, 11.487], [0.483, 7.83, 14.569], [0.094, 4.675, 10.876], [8.96, 4.447, 11.155], [1.523, 9.049, 12.439], [2.022, 5.938, 6.042], [6.277, 7.185, 8.06], [7.297, 8.518, 10.962], [3.202, 4.806, 6.076], [3.911, 0.792, 6.745], [8.727, 9.536, 7.257], [6.608, 2.501, 9.417], [3.847, 7.892, 7.811], [1.445, 7.612, 13.28], [3.892, 2.138, 5.787], [4.679, 3.568, 7.799], [0.535, 7.675, 8.145], [0.061, 2.708, 6.336], [8.62, 2.831, 11.253], [7.195, 4.681, 5.838], [7.486, 8.92, 6.425], [1.434, 8.998, 8.389], [0.747, 5.16, 5.325], [6.793, 7.899, 16.411], [3.81, 9.864, 5.965], [0.253, 7.046, 9.638], [7.485, 0.543, 11.008], [8.39, 5.15, 12.429], [3.564, 2.174, 12.754], [7.202, 4.192, 7.376], [10.064, 4.243, 5.987], [0.555, 4.788, 15.298], [4.068, 5.861, 11.1], [5.148, 2.332, 8.728], [7.341, 6.294, 5.776], [0.371, 0.977, 8.592], [4.455, 2.79, 11.614], [1.74, 0.098, 10.459], [2.702, 7.331, 5.453], [9.688, 4.899, 7.438], [8.979, 2.593, 8.412], [5.714, 4.137, 5.36], [2.455, 6.122, 10.931], [4.201, 4.404, 11.769], [8.291, 4.866, 9.711], [9.943, 1.676, 7.46], [5.138, 6.82, 11.885], [5.21, 1.019, 7.741], [5.284, 9.302, 12.69], [9.946, 0.871, 23.833], [0.708, 1.966, 17.869], [1.47, 2.091, 15.152], [1.197, 3.264, 21.817], [2.95, 4.681, 22.298], [1.197, 2.019, 23.404], [8.203, 7.263, 23.408], [10.129, 5.848, 18.333], [6.449, 4.682, 22.297], [8.347, 3.275, 19.564], [2.833, 2.029, 19.656], [8.293, 8.386, 19.737], [2.752, 7.202, 19.897], [0.997, 8.763, 16.269], [4.768, 9.436, 17.949], [8.208, 8.513, 21.825], [10.081, 7.272, 19.762], [1.199, 5.792, 22.017], [9.95, 9.928, 22.311], [1.201, 8.513, 21.824], [1.215, 3.124, 19.659], [7.732, 6.699, 18.781], [9.953, 8.56, 23.787], [2.948, 8.562, 23.781], [8.198, 2.016, 23.403], [2.947, 3.314, 23.773], [6.458, 9.318, 20.1], [0.069, 3.311, 16.385], [9.948, 3.312, 23.778], [4.698, 0.543, 22.014], [9.941, 9.762, 20.214], [8.373, 9.605, 18.151], [5.37, 1.48, 18.807], [4.841, 6.74, 18.684], [4.556, 8.426, 19.658], [3.074, 5.829, 18.441], [4.7, 5.796, 22.009], [9.97, 1.996, 20.071], [6.446, 3.313, 23.768], [2.95, 4.529, 20.134], [2.947, 9.93, 22.307], [6.475, 0.103, 17.831], [2.953, 6.119, 23.826], [3.771, 5.91, 16.335], [8.201, 0.54, 22.018], [9.928, 4.594, 20.116], [0.934, 9.78, 18.097], [1.259, 4.547, 18.086], [2.948, 0.873, 23.829], [9.332, 2.273, 15.031], [1.196, 0.541, 22.02], [4.696, 3.269, 21.814], [6.448, 9.93, 22.306], [6.506, 3.987, 20.08], [6.45, 6.119, 23.825], [2.671, 9.483, 15.708], [8.204, 3.264, 21.816], [8.201, 5.792, 22.014], [9.822, 0.587, 18.622], [4.637, 3.041, 19.711], [4.697, 2.019, 23.398], [4.702, 7.266, 23.404], [9.949, 6.118, 23.83], [9.95, 4.679, 22.302], [0.358, 0.781, 12.792], [1.2, 7.264, 23.409], [1.308, 7.182, 17.746], [6.451, 8.561, 23.778], [2.928, 9.697, 20.143], [4.7, 8.518, 21.822], [6.446, 0.873, 23.827], [1.258, 8.496, 19.684], [2.763, 4.349, 14.196], [2.84, 6.99, 13.664], [4.685, 8.062, 15.459], [6.109, 0.576, 16.028], [9.15, 4.044, 17.755], [4.988, 3.632, 15.19], [3.071, 0.698, 17.663], [10.318, 10.281, 15.604], [0.43, 6.737, 12.322], [5.082, 4.724, 16.508], [9.091, 6.595, 16.724], [6.066, 2.494, 11.962], [6.756, 5.263, 16.666], [0.122, 1.127, 14.543], [3.364, 10.489, 13.433], [6.829, 2.222, 14.541], [9.275, 6.146, 14.296], [8.046, 1.623, 18.387]]}, "structure_after_r2SCAN": {"cell_angstrom": [10.5, 10.5, 29.0], "elements": "O O O Si O O Si O O Si Si Si O O Si Si O Si O Si O Si Si Si O O Si O Si O O O Si Si O O Si O O Si O O Si O O O O O O O O O O Si O Si Si O O Si O O O O O O O O Si O O O O O O O Hf Hf Hf Hf Hf Hf O Hf O Hf O O O O Hf O Hf O O O Hf O O Hf O O O O O O Hf Hf O O O O Hf Hf O O O O O O O O O O Hf O O O O O Hf Hf Hf Hf O Hf O Hf O O O O O Hf Sr O Sr O O O Sr O O Ge O O O Ge Sr Sr Sr O", "tags": "100100001000001110111101111100100010100001000010111100110001100001110101211222212111111212221122221122111111212121212111212221212211222212121221111111111111111111", "positions_angstrom": [[9.76, 9.618, 10.878], [1.394, 6.51, 7.425], [8.62, 4.161, 5.167], [0.819, 6.049, 10.781], [8.257, 10.079, 8.707], [5.277, 7.773, 5.639], [3.845, 8.242, 6.207], [9.301, 0.424, 6.606], [4.919, 8.497, 10.029], [4.896, 7.31, 8.918], [1.675, 0.043, 8.793], [8.517, 4.153, 8.295], [9.757, 8.275, 7.339], [2.667, 0.768, 7.756], [8.207, 9.722, 10.334], [7.236, 2.068, 10.826], [4.518, 4.098, 17.699], [6.628, 7.547, 6.493], [4.559, 5.875, 9.519], [0.654, 10.122, 11.539], [4.177, 2.275, 10.042], [7.603, 6.78, 16.93], [4.367, 3.67, 6.21], [5.725, 8.319, 11.46], [0.536, 7.824, 14.422], [0.079, 4.604, 10.819], [8.952, 4.387, 11.128], [1.561, 8.987, 12.299], [2.022, 5.938, 6.042], [6.277, 7.185, 8.06], [7.319, 8.478, 10.931], [3.202, 4.806, 6.076], [3.911, 0.792, 6.745], [8.727, 9.536, 7.257], [6.616, 2.476, 9.393], [3.847, 7.892, 7.811], [1.479, 7.561, 13.14], [3.892, 2.138, 5.787], [4.679, 3.568, 7.799], [0.535, 7.675, 8.145], [0.061, 2.708, 6.336], [8.623, 2.772, 11.216], [7.195, 4.681, 5.838], [7.486, 8.92, 6.425], [1.434, 8.998, 8.389], [0.747, 5.16, 5.325], [6.944, 8.016, 16.209], [3.81, 9.864, 5.965], [0.232, 7.007, 9.604], [7.484, 0.499, 11.001], [8.359, 5.052, 12.408], [3.525, 2.199, 12.68], [7.202, 4.192, 7.376], [10.064, 4.243, 5.987], [0.64, 4.833, 15.066], [4.068, 5.85, 11.069], [5.148, 2.332, 8.728], [7.341, 6.294, 5.776], [0.371, 0.977, 8.592], [4.461, 2.792, 11.574], [1.777, 0.109, 10.432], [2.702, 7.331, 5.453], [9.688, 4.899, 7.438], [8.979, 2.593, 8.412], [5.714, 4.137, 5.36], [2.446, 6.021, 10.83], [4.262, 4.402, 11.726], [8.265, 4.852, 9.709], [9.943, 1.676, 7.46], [5.174, 6.79, 11.837], [5.21, 1.019, 7.741], [5.329, 9.248, 12.682], [10.114, 0.896, 23.542], [0.881, 1.994, 17.619], [1.589, 2.085, 14.966], [1.365, 3.289, 21.526], [3.117, 4.706, 22.007], [1.364, 2.043, 23.114], [8.37, 7.288, 23.117], [10.289, 5.875, 18.083], [6.616, 4.707, 22.006], [8.508, 3.278, 19.288], [3.005, 2.055, 19.393], [8.459, 8.427, 19.464], [2.928, 7.22, 19.627], [1.112, 8.765, 16.082], [4.908, 9.456, 17.662], [8.376, 8.538, 21.534], [10.233, 7.304, 19.49], [1.366, 5.817, 21.726], [10.117, 9.952, 22.02], [1.368, 8.538, 21.533], [1.387, 3.138, 19.387], [7.825, 6.75, 18.559], [10.12, 8.584, 23.496], [3.116, 8.586, 23.49], [8.366, 2.041, 23.112], [3.114, 3.339, 23.482], [6.618, 9.361, 19.799], [0.209, 3.354, 16.172], [10.115, 3.337, 23.487], [4.865, 0.568, 21.723], [10.101, 9.793, 19.931], [8.551, 9.623, 17.87], [5.522, 1.514, 18.482], [5.008, 6.758, 18.387], [4.725, 8.448, 19.372], [3.236, 5.857, 18.168], [4.868, 5.821, 21.718], [10.128, 2.014, 19.791], [6.613, 3.338, 23.478], [3.118, 4.55, 19.838], [3.114, 9.954, 22.016], [6.633, 0.1, 17.536], [3.121, 6.144, 23.535], [3.906, 5.949, 16.056], [8.368, 0.564, 21.727], [10.096, 4.612, 19.828], [1.119, 9.811, 17.865], [1.414, 4.565, 17.801], [3.115, 0.898, 23.538], [9.442, 2.302, 14.857], [1.364, 0.566, 21.729], [4.863, 3.294, 21.523], [6.615, 9.955, 22.015], [6.671, 3.995, 19.791], [6.617, 6.144, 23.534], [2.766, 9.469, 15.46], [8.372, 3.289, 21.525], [8.368, 5.817, 21.723], [9.982, 0.606, 18.338], [4.809, 3.062, 19.418], [4.864, 2.044, 23.108], [4.869, 7.29, 23.113], [10.116, 6.142, 23.539], [10.117, 4.704, 22.011], [0.403, 0.74, 12.699], [1.368, 7.289, 23.118], [1.469, 7.196, 17.502], [6.618, 8.586, 23.487], [3.099, 9.716, 19.858], [4.867, 8.543, 21.531], [6.613, 0.898, 23.536], [1.43, 8.512, 19.43], [2.859, 4.366, 14.056], [2.883, 6.92, 13.444], [4.849, 8.126, 15.194], [6.236, 0.581, 15.746], [9.275, 4.087, 17.483], [5.152, 3.706, 14.92], [3.229, 0.726, 17.402], [10.396, 10.304, 15.5], [0.428, 6.686, 12.226], [5.242, 4.795, 16.235], [9.227, 6.692, 16.54], [6.057, 2.452, 11.915], [6.907, 5.375, 16.349], [0.211, 1.134, 14.428], [3.374, 10.502, 13.26], [6.998, 2.307, 14.37], [9.292, 6.166, 14.173], [8.198, 1.64, 18.106]]}, "run_times": ["melt and quench of 2 cells with the learned potential PET-MAD, 64 runs (162 atoms): 2,434 to 6,188 s each on 4 vCPUs (AMD EPYC, Intel Xeon).", "r²SCAN relaxation, 128 runs (162 atoms): 106 to 1,242 s each on 16 vCPUs (AMD EPYC, Intel Xeon).", "HSE06 single point, 4 runs (162 atoms): 413 to 866 s each on 16 vCPUs (AMD EPYC, Intel Xeon)."]}